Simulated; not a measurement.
{"formula": "AcFeIO6", "space_group": "P312", "property": "magnetic ground state among collinear orders", "method": {"name": "r²SCAN", "program": "dft", "known_error": "On insulators without a U in our tests, it told rightly whether a magnet has a net moment or is an antiferromagnet in 124 of 135, missed measured ordered moments by 0.4 μB on average, and gave an order to 9 of 22 that really have none."}, "notes": ["The moments are spins alone, and a site's is that within a sphere whose radius is about 0.4 of its atom's shortest bond.", "The values with spin–orbit coupling rest on a further run, with no atom moved and the spins started along c. All the others leave it out."], "caution": "Some of these results are doubtful; see the notes after them.", "structure": {"cell": {"a": 5.306, "c": 5.357}, "sites": [["Fe", "1a", 0, 0, 0], ["Ac", "1d", "1/3", "2/3", 0.5], ["I", "1e", "2/3", "1/3", 0], ["O", "6l", 0.3436, 0.0474, 0.7939]], "relaxed_in": "r²SCAN", "starting_structure": "a calculated one from the Alexandria database"}, "values": {"magnetic_order": "antiferromagnetic", "kind_of_order_is_decided_in_this_method": true, "net_moment_μB_per_formula_unit": 0.0, "site_moments_μB": {"Fe": [3.81, -3.81], "I": [0.08, -0.08]}, "with_spin_orbit": {"sizes_of_spin_moments_μB": {"Fe": 3.8}}, "without_it_on_the_same_k_points": {"sizes_of_spin_moments_μB": {"Fe": 3.81}}, "list_of_orders": [{"order": "the ground state's order (spins opposed in none of the Fe–Fe pairs at 5.31 Å and all at 5.36 Å)", "energy_meV_per_magnetic_atom": -4.0}, {"order": "spins opposed in none of the Fe–Fe pairs at 5.31 Å and half at 5.36 Å", "energy_meV_per_magnetic_atom": -2.0}, {"order": "parallel spins", "energy_meV_per_magnetic_atom": 0}, {"order": "spins opposed in 1/3 of the Fe–Fe pairs at 5.31 Å and all at 5.36 Å", "energy_meV_per_magnetic_atom": 41}]}, "ground_state": {"method": "r²SCAN", "program": "dft", "energy_above_hull_meV_per_atom": 65}, "notes_on_the_results": {"notes": ["By their coarse meshes of k-points, the list's energies can be several meV off.", "Spins are parallel out to 5.31 Å, and opposed in all of the Fe–Fe pairs at 5.36 Å and in all at 7.54 Å. The spins form alternating (001) layers, 5.4 Å apart.", "This is the lowest state found from seven collinear starts. The list's distances and energies, per Fe, are from rougher runs with fewer k-points, on the structure relaxed from parallel spins. With the full k-points, and relaxed only where that promised a gain, this state lies 4.0 meV per Fe below parallel spins. Relaxing this order promised next to no gain, so its structure is the one to which the parallel start relaxed. The list leaves out further states, from +75 up. In the list, the state at 0 is a metal.", "Without a U, the gap in r²SCAN of a compound with moments on an open d shell can be several times too narrow."]}}